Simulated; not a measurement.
{"film": "amorphous In–Ga–Sn oxide (In:Ga:Sn = 1:1:1)", "defect": "one added H", "series": "Added H atoms in amorphous In–Ga–Sn oxide (In:Ga:Sn = 1:1:1), from site to site", "method": "Plane-wave PAW DFT in our DFT code, at the one k-point (¼, ¼, ¼) and at the film's own fixed lattice. r²SCAN found the structures, with the middle of a smooth cutoff at 330 eV in the searches and then at 540 eV. HSE06, DD-PBE0 and HISS are single points at those structures, at 510 eV. DD-PBE0 has 1/ε∞ = 0.269 of exact exchange, by the film's calculated ε∞, and HISS is a double range-separated hybrid. An even number of electrons was relaxed without spin, and then tested for a lower magnetic state in r²SCAN, but in the hybrids only at saddles with a narrow gap. \"HSE06, relaxed\" is no single point, but has each structure converged again in HSE06. At each charge DFT relaxed starting structures about the site, and for a full shell that stayed there a learned potential proposed more. The lowest form at the site was taken, which needn't be the lowest in the cell. Where hops were searched, it then settled, step by step, into any lower minimum that it reaches with its electrons kept, either over less than 0.2 eV or, if that minimum is no hop away, by a way no higher than its lowest hop. Values are for the settled form unless they say otherwise. H was searched throughout one sphere, of radius 3.5 Å about an O, so its forms lie at different places. At +1 it's a hydroxyl. At −1 it was searched as H⁻ on metal, and separately as a hydroxyl beside two electrons that metals trap within 4.2 Å of the H, and a level takes the lower of those in each method unless it says otherwise. That second search mostly began by drawing two metals together as the O between them made way, or by making room for a lone pair on any Sn, Sb or Ge. It had no learned potential, hops or settling, so how fast its form arises is unknown, and charge 0 wasn't started from it. A formation energy has the Fermi level at the conduction edge, counts O from ½O₂ and H from ½H₂ at rest, and has Kumagai and Oba's correction for a charge's images. A level (q/q′) is the Fermi level at which those charges tie. Levels are counted from the same method's conduction edge in the perfect cell, with its atoms at rest, so a negative one is in the gap and a positive one in the band. That edge is at Γ, from a 2×2×2 mesh. Electrons that spread over more than a quarter of the atoms are the band's, and give no value. Atoms' shares and charges, lengths and harmonic wavenumbers are r²SCAN's. A free energy adds the ideal gas and three modes for each atom that comes or goes, and no other change in the film's vibrations or edges. To see whether the glass itself had relaxed, each full shell's form was undone, with any missing O put back in the best of up to 25 holes. A form one hop away wasn't, and may include such a gain. It's the end of one of the lowest few hops, and others may end lower. A metal counts as bonded to O and to H within 2.65 and 2.45 Å for In, 2.35 and 2.2 Å for Ga and 2.6 and 2.35 Å for Sn. A bond to O is broken or made if it passes that by 0.15 Å on both sides. Coordinates are in Å from the O, the vacant site, the H or the middle of two H.", "film's_making": "The film is modelled by 6 cubic and periodic cells of 152 atoms, with no surface and no hydrogen of their own. They're fully oxidised (In at +3, Ga at +3, Sn at +4), so no cation dopes them, and they have no carriers. A learned potential cooled each from a melt, at 30 K/ps from 1,900 to 700 K, at no pressure. Its cations began mixed at random, and cells so small can't show whether they would separate. r²SCAN relaxed the cells to zero pressure, though a cube keeps a shear stress, mostly of 1 to 2 GPa, and aged them: it put a vacancy (neutral, and +2) or a proton at each O, or a hydride beside each metal atom, relaxed, undid that and relaxed again, and kept forms that were over 0.04 eV lower with no O–O or metal–metal bond. A wider search can still find lower ones. A sputtered or ALD film isn't made so, and its structure may differ.", "known_errors": "A random sample of defects was repeated, across some tens of amorphous oxides of In or Sn with various other cations. At the same structures, 34 r²SCAN levels differed in VASP by 0.03 eV, and 70 formation energies by 0.05 (root mean squares; 2 and 4% of the gap). From each method's conduction edge, 136 levels lay on average 0.53 eV higher in r²SCAN than in the RPA with G₀W₀'s edge, and 0.38 higher in HSE06 (20 and 14% of G₀W₀'s gap). DD-PBE0's and HISS's differed from the RPA's by 2 and 4% of it (root mean squares), though their gaps are 19 and 23% wider. None of those was a one-electron level, or that of a hydroxyl's own search. At 16 sites in ten oxides with other cations than In, Ga and Zn, about 50% more starts were added to r²SCAN's search for a hydroxyl at −1. Fourteen kept their energy within 0.05 eV. One came out 0.09 eV higher, and one 0.74 lower, which lowers its level by about a third of r²SCAN's gap. The following tests are of the same methods in amorphous In–Ga–Zn oxides. At 34 sites r²SCAN's search was repeated with twice the effort and another seed. Of their 60 forms, 49 kept their energy within 0.05 eV. Seven came out lower, by up to 0.4 eV (about 30% of r²SCAN's gap), and four higher, by up to 0.75. Forms in five compositions were relaxed again in cells eight times as large, in r²SCAN at the lower cutoff and with no new search. Some bare vacancies then gave their electrons to the band, and fell by 0.4 to 1.5 eV (30% of r²SCAN's gap or more), so the small cell can hold forms that a film wouldn't. They were all three neutral ones whose filled level lay within 0.3 eV of the conduction edge, three of 13 from there to 0.7, and seven of nine at +1 within 0.6, but none of 13 deeper forms. With electrons kept at the defect, 39 levels moved by 0.05 eV (root mean square; 4% of that gap), and 81 formation energies by 0.06, but 20 others, in which more than five atoms move over 0.5 Å, by 0.18 (15%). Those tests were made before the hydroxyl was searched at −1. With about twice the starts its energy stayed within 0.05 eV at 17 of 24 sites, fell at six, by up to 0.3 eV (about 25% of r²SCAN's gap), and rose at one, by 0.4. A site then also starts from the whole cell's other minima, which lowered about one in eight, by a median of 0.3 eV and up to 1.2. Others may be missed by as much. In cells eight times as large, 20 forms with two electrons trapped beside one H were relaxed again too. Five of the nine whose filled level lay over r²SCAN's conduction edge or within 0.3 eV of it gave them to the band, but none of 11 deeper ones. With their electrons kept, their levels moved by 0.05 eV (root mean square; 3% of r²SCAN's gap). With the hydroxyl, 13 r²SCAN levels differed in VASP by 0.02 eV (2% of the gap), and 11 lay on average 0.57 eV over the RPA's, HSE06's 0.36 over, DD-PBE0's 0.04 under and HISS's 0.06 over (19, 12, 1 and 2% of G₀W₀'s gap). The correction for images puts its whole charge at the H, which by a model of two point charges lowers its level by about 0.02 eV.", "lab_check": "Nothing that this method gives for defects in this film has been checked against measurements. Against six measured amorphous oxides with Sn or Mg, HSE06's gaps were on average 31% too narrow, and HISS's and DD-PBE0's 12 and 15% off (root mean squares). What follows is of the same method in oxides of In, Ga and Zn alone. We found no measured thermodynamic level or formation energy of this defect in an amorphous film, so those and their trends with composition are unchecked. r²SCAN and HSE06 make H a shallow donor in crystalline ZnO, In₂O₃ and β-Ga₂O₃, as H or muonium is observed to be, while DD-PBE0 and HISS put its (+1/−1) level 0.3 eV under β-Ga₂O₃'s conduction edge. In dense amorphous InGaZnO₄ each method makes the lowest H⁺ stabler than the lowest H⁻ up to the conduction edge, in all eight cells, and in HSE06 no neutral atom was stable at any of 58 sites, as measured carriers and muons imply. A hydroxyl beside two trapped electrons, which was searched after that check, is stabler than the cell's lowest H⁺ at the edge in one of them in DD-PBE0 and HISS, and in none in r²SCAN or HSE06. With no bar set, H⁻'s filled level there (at the 50 or so sites where it stood out from the valence band) was on average 27% shallower in HSE06 than a measured state that grows with H but may be OH's, and 3 to 6% deeper in HISS and DD-PBE0. Five of hydrogen's harmonic wavenumbers in crystalline ZnO and In₂O₃ were 5.3% from measured ones in r²SCAN (root mean square, with the stretches' anharmonicity taken out), which just misses our bar of 5%. HSE06's gap of amorphous InGaZnO₄ is 21% under measured ones, and DD-PBE0's and HISS's are 8 to 9% over.", "cell": {"atoms": "In19 Ga19 Sn19 O95", "side_Å": 12.48, "film's_density_g/cm³": 6.24}, "site": "cell 3, site 88, an O that was chosen at random, apart from its cell's others", "cell's_gap_eV": {"r²SCAN": 1.54, "HSE06": 2.57, "DD-PBE0": 3.46, "HISS": 3.57, "HSE06, relaxed": 2.61}, "calculated_static_permittivity_in_the_correction": 13.7, "charges": [{"charge": "+1", "starting_structures": "60, of which 16 went to another place or bonding", "hydrogen_is": "a hydroxyl", "hydrogen": [{"nearest_O_Å": 0.997, "next_O_Å": 1.59, "between_those_O_Å": 2.57, "nearest_O's_metals": "Sn at 2.04 Å (5 O), In at 2.21 Å (6 O)", "Bader_charge_e": 0.62}], "from_the_chosen_site_Å": 3.18, "film's_change": {"furthest_move": "Ga by 1.18 Å", "move_over_0.5_Å": "1 Ga, 2 O and 1 Sn", "bonds_broken": "1 In–O, 2 Ga–O and 1 Sn–O", "bonds_made": "2 In–O, 1 Ga–O and 1 Sn–O"}, "atoms_within_3.5_Å_xyz": "H 0.00 0.00 0.00; O -0.48 0.66 0.57; O 0.41 -1.20 -0.96; Sn -0.64 -0.41 2.31; In -2.12 1.27 -0.77; O 1.99 1.18 -1.16; O -1.50 -1.87 1.14; Sn 0.84 0.08 -2.53; O -0.92 0.83 -2.40; Sn -1.46 -2.35 -0.85; Ga 1.97 -2.10 -0.36; O -2.70 -0.77 -1.46; O 1.58 -2.46 1.39; O 0.54 1.12 3.09", "H's_wavenumbers_cm⁻¹": [3060, 1288, 891], "formation_energy_eV": {"r²SCAN": -0.97, "HSE06": -0.83, "DD-PBE0": -0.46, "HISS": -0.45, "HSE06, relaxed": -0.78}, "of_which_the_images'_correction_in_r²SCAN_eV": 0.08, "a_lower_form_one_hop_away": {"hop": "the proton moves to another O", "barrier_in_r²SCAN_eV": 1.32, "formation_energy_eV": {"r²SCAN": -1.17, "HSE06": -1.0, "DD-PBE0": -0.62, "HISS": -0.61, "HSE06, relaxed": -0.97}}, "to_add_for_a_free_energy_eV": {"for its H, against 0.05 bar of H₂": {"100 °C": 0.44}}}, {"charge": "0", "searched_without": "any start from the hydroxyl beside trapped electrons, which with one electron may be a form too, and the lowest", "starting_structures": "2, of which 2 gave electrons to the conduction band", "no_form": "r²SCAN found none here, and the hybrids weren't tried."}, {"charge": "−1", "searched_as": "H⁻ on metal", "starting_structures": "45, of which 9 went to another place or bonding and 13 gave electrons to the conduction band", "hydrogen_is": "H on metal", "hydrogen": [{"nearest_O_Å": 2.251, "its_metals": "In at 1.77 Å (5 O), In at 2.10 Å (6 O)", "Bader_charge_e": -0.41}], "from_the_chosen_site_Å": 2.32, "film's_change": {"furthest_move": "O by 0.68 Å", "move_over_0.5_Å": "1 O", "bonds_broken": "1 In–O"}, "atoms_within_3.5_Å_xyz": "H 0.00 0.00 0.00; In -1.59 0.19 0.77; In 0.74 1.39 -1.39; O 1.51 -1.63 0.37; O 0.28 -0.56 -2.35; O -1.27 2.04 -0.51; O 0.64 0.06 2.42; O 2.37 1.09 -0.02; O -2.50 -1.04 -0.75; Sn 2.38 -0.21 1.53; Sn 1.54 -2.10 -1.64; O -1.30 2.01 2.15; Ga -0.38 3.18 0.79; O -1.93 -0.99 2.57; Sn -1.66 -1.32 -2.62; O -0.37 -2.90 -1.89", "H's_wavenumbers_cm⁻¹": [1649, 932, 689], "highest_filled_Kohn–Sham_level_with_over_8%_on_H,_where_near_or_over_the_valence_edge_eV": {"r²SCAN": -0.73, "HSE06": -1.52, "DD-PBE0": -2.37, "HISS": -2.32, "HSE06, relaxed": -1.59}, "formation_energy_eV": {"r²SCAN": 2.03, "HSE06": 1.9, "DD-PBE0": 1.51, "HISS": 1.52, "HSE06, relaxed": 1.85}, "of_which_the_images'_correction_in_r²SCAN_eV": 0.13, "to_add_for_a_free_energy_eV": {"for its H, against 0.05 bar of H₂": {"100 °C": 0.32, "250 °C": 0.44}}}, {"charge": "−1", "searched_as": "a hydroxyl beside two trapped electrons", "starting_structures": "129, of which 27 went to another place or bonding, 69 gave electrons to the conduction band and 1 trapped their charge elsewhere in the film. The structure given was relaxed from a minimum of another search in this cell", "hydrogen_is": "a hydroxyl", "hydrogen": [{"nearest_O_Å": 0.984, "next_O_Å": 1.8, "between_those_O_Å": 2.63, "nearest_O's_metals": "Ga at 2.08 Å (5 O), Sn at 2.18 Å (4 O), In at 2.27 Å (6 O)", "Bader_charge_e": 0.62}], "trapped_electrons": {"of_the_highest_filled_level": "Sn with 4 O has 27% (and gains 0.99 e)"}, "from_the_chosen_site_Å": 3.39, "film's_change": {"furthest_move": "O by 1.69 Å", "move_over_0.5_Å": "5 O, 1 Ga and 1 In", "bonds_broken": "2 In–O, 1 Ga–O and 1 Sn–O", "bonds_made": "2 In–O, 1 Ga–O and 2 Sn–O"}, "atoms_within_3.5_Å_xyz": "H 0.00 0.00 0.00; O -0.68 0.41 0.58; O 0.24 -1.48 -0.99; O 1.83 0.92 -1.43; Sn -0.68 -0.94 2.28; In -2.26 0.98 -0.95; Ga -0.38 2.12 1.72; O -0.97 0.73 -2.50; Sn 0.54 -0.45 -2.80; O 0.43 0.79 2.81; Ga 1.77 -2.44 -0.38; O -2.27 -1.87 0.93; Sn -1.67 -2.62 -0.86; O -1.84 2.67 0.25; O 0.98 3.11 0.97; O -2.80 -1.05 -1.67", "H's_wavenumbers_cm⁻¹": [3373, 1052, 661], "trapped_electrons'_Kohn–Sham_level_eV": {"r²SCAN": -0.66, "HSE06": -1.29, "DD-PBE0": -2.1, "HISS": -1.92, "HSE06, relaxed": -1.39}, "formation_energy_eV": {"r²SCAN": 0.85, "HSE06": 0.71, "DD-PBE0": 0.36, "HISS": 0.5, "HSE06, relaxed": 0.63}, "of_which_the_images'_correction_in_r²SCAN_eV": 0.07, "relaxed_at_+1,_in_r²SCAN_at_the_lower_cutoff": {"over_the_form_given_at_+1_eV": 2.29, "film's_furthest_atom_from_its_first_place_Å": 1.49}}], "level_(+1/−1)_from_the_conduction_edge_eV": {"r²SCAN": 0.91, "HSE06": 0.77, "DD-PBE0": 0.41, "HISS": 0.48, "HSE06, relaxed": 0.7}, "that_level_with_each_form_at_−1_eV": {"searched as H⁻ on metal": {"r²SCAN": 1.5, "HSE06": 1.37, "DD-PBE0": 0.99, "HISS": 0.99, "HSE06, relaxed": 1.32}, "searched as a hydroxyl beside two trapped electrons": {"r²SCAN": 0.91, "HSE06": 0.77, "DD-PBE0": 0.41, "HISS": 0.48, "HSE06, relaxed": 0.7}}, "that_level_with_the_lower_forms_one_hop_away_eV": {"r²SCAN": 1.01, "HSE06": 0.86, "DD-PBE0": 0.49, "HISS": 0.56, "HSE06, relaxed": 0.8}, "stable_charge_at_the_conduction_edge,_before_any_hop": {"r²SCAN": "+1", "HSE06": "+1", "DD-PBE0": "+1", "HISS": "+1", "HSE06, relaxed": "+1"}, "those_methods_agree_on_it": true, "notes": ["At charge +1, the film doesn't go back once the defect is undone, but in r²SCAN stays 0.49 eV over where it began.", "In the second form at −1, the film doesn't go back once the defect is undone, but in r²SCAN stays 1.77 eV over where it began."], "note_on_the_runs": "A run of rough relaxations has up to four, with the time of all and the steps of the longest.", "run_times": ["rough r²SCAN relaxations of a search, in our DFT code, 69 runs (152 to 153 atoms): 61 to 1,668 s each on 4 vCPUs (AMD EPYC, AMD EPYC 9755, Intel Xeon).", "relaxations with a learned potential, and not DFT, 2 runs (153 atoms): 7 s each on one shared H100.", "r²SCAN relaxation and single point, in our DFT code, 7 runs (152 to 153 atoms): 143 to 272 s each on 8 vCPUs (AMD EPYC, AMD EPYC 9755, Intel Xeon).", "single points in HSE06, DD-PBE0, HISS, with the search for lower states, in our DFT code, 4 runs (152 to 153 atoms): 36 to 38 s each on one H100.", "HSE06 relaxation and single point, in our DFT code, 4 runs (152 to 153 atoms): 21 to 29 s each on one H100.", "r²SCAN force constants by finite differences, in our DFT code, 3 runs (153 atoms): 227 to 614 s each on 8 vCPUs (AMD EPYC 9755).", "the molecule H₂ in each method, in our DFT code (2 atoms): 237 s on 8 vCPUs (Intel Xeon).", "single points in r²SCAN, HSE06, DD-PBE0, HISS, with the search for lower states, in our DFT code (152 atoms): 101 s on one H100.", "single points in HSE06, with the search for lower states, in our DFT code (152 atoms): 36 s on one H100."]}